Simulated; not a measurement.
{"formula": "Sr2YAlCr2O7", "space_group": "Ima2", "property": "magnetic ground state among collinear orders", "method": {"name": "r²SCAN+U (U = 1 eV on Cr)", "program": "dft", "known_error": "On oxides and halides with a U in our tests, it told rightly whether a magnet has a net moment or is an antiferromagnet in 158 of 184, missed measured ordered moments by 0.3 μB on average, and gave an order to 10 of 11 that really have none. Its competing phases and elements may have used any of our builds. Put on one zero, their energies agreed within 0.13 meV per atom in nine of ten, but about one magnetic run in fifty ended in another state."}, "notes": ["The moments are spins alone, and a site's is that within a sphere whose radius is about 0.4 of its atom's shortest bond.", "In our tests on oxides, the gap in r²SCAN with a U missed measured ones by 0.5 eV on average, and was about as often too wide as too narrow."], "caution": "Some of these results are doubtful; see the notes after them.", "values": {"magnetic_order": "antiferromagnetic", "kind_of_order_is_decided_in_this_method": true, "net_moment_μB_per_formula_unit": 0.0, "site_moments_μB": {"Cr": [2.76, -2.76]}, "list_of_orders": [{"order": "spins opposed in all of the Cr–Cr pairs at 3.45 Å, all at 3.93 Å, all at 3.95 Å, none at 5.49 Å and all at 7.79 Å", "energy_meV_per_magnetic_atom": -218}, {"order": "the ground state's order (spins opposed in all of the Cr–Cr pairs at 3.45 Å, all at 3.93 Å, all at 3.95 Å, none at 5.49 Å and none at 7.79 Å)", "energy_meV_per_magnetic_atom": -218}, {"order": "spins opposed in all of the Cr–Cr pairs at 3.45 Å, half at 3.93 Å, half at 3.95 Å, all at 5.49 Å and all at 7.79 Å", "energy_meV_per_magnetic_atom": -192}, {"order": "spins opposed in all of the Cr–Cr pairs at 3.45 Å, half at 3.93 Å, half at 3.95 Å, all at 5.49 Å and half at 7.79 Å", "energy_meV_per_magnetic_atom": -192}, {"order": "parallel spins", "energy_meV_per_magnetic_atom": 0}]}, "structure": {"cell": {"a": 22.187, "b": 5.613, "c": 5.465}, "sites": [["Sr", "8c", 0.1547, 0.0207, 0], ["Y", "4a", 0, 0, 0.0032], ["Al", "4b", 0.25, 0.5742, 0.9751], ["Cr", "8c", 0.0702, 0.5007, 0.0073], ["O", "4b", 0.25, 0.6625, 0.66], ["O", "8c", 0.0654, 0.2253, 0.2321], ["O", "8c", 0.0694, 0.7236, 0.2848], ["O", "8c", 0.1795, 0.0558, 0.5257]], "relaxed_in": "r²SCAN+U (U = 1 eV on Cr)", "starting_structure": "a calculated one from the Materials Project"}, "ground_state": {"method": "r²SCAN+U", "program": "dft", "energy_above_hull_meV_per_atom": 50}, "notes_on_the_results": {"notes": ["By their coarse meshes of k-points, the list's energies can be several meV off.", "The lowest calculated mixture of competing phases rests on the fitted energy of Cr, with which that metal's compounds are usually off by 0.1 eV for each of its atoms, and seldom by over 0.3. Alloys and other metal-rich compounds of Cr are left out in r²SCAN+U, and one of them might lower the mixture.", "Spins are opposed in all of the Cr–Cr pairs at 3.12 Å and in all at 3.92 Å. The pairs that O bridges at over 140° are Cr–O–Cr at 3.92 Å (167 to 168°), all opposed.", "This is the lowest state found from 16 collinear starts. The list's distances and energies, per Cr, are from rougher runs with fewer k-points, on the structure relaxed from parallel spins. With the two compared states relaxed and with the full k-points, this state lies 305 meV per Cr below parallel spins. The order that is lowest in the list has no final run to set against this one, so the pattern of the opposed spins is in doubt. The list leaves out further states, from −191 up."]}}